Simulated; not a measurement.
{"formula": "TlTiHF6", "space_group": "P1", "property": "relaxed structure and formation energy", "method": {"name": "r²SCAN", "program": "our DFT code", "known_error": "On oxides and halides in our tests, it missed measured formation enthalpies by 0.07 eV per atom and volumes by 1% on average. Its competing phases and elements may have used any of our builds. Put on one zero, their energies agreed within 0.13 meV per atom in nine of ten, but about one magnetic run in fifty ended in another state."}, "notes": ["The values with spin–orbit coupling rest on a further run, with no atom moved. All the others leave it out. In our tests on six compounds, our DFT code and VASP differed by 0.01 eV per atom on average in the coupling's effect on the formation energy.", "The hull is built from a list of measured and predicted phases of these elements, in the same method. Most of those were relaxed by a learned potential and then loosely by DFT, which in a few left the potential's cell as it was.", "In our tests the cohesive energies of 22 transition metals missed by 0.4 eV per atom on average, and a compound carries its elements' errors in proportion.", "Without spin–orbit coupling, which lowers free atoms of Tl, Pb, Bi and Po, the cohesive energy is too high.", "A label such as F1 counts that element's sites, in the structure's order.", "Our list of phases has no other structure of this formula, so none was compared.", "The gap of a halide in r²SCAN is typically 25 to 35% too narrow, by our tests."], "caution": "Some of these results are doubtful; see the notes after them.", "values": {"formation_energy_eV_per_atom": -2.878, "energy_above_hull_meV_per_atom": 11, "cohesive_energy_eV_per_atom": 4.48, "band_gap_eV": 3.98, "gap_is_direct": false, "least_direct_gap_eV": 4.03, "density_g_per_cm3": 4.59, "volume_Å3_per_atom": 14.76, "magnetic_order": "none", "formation_energy_with_spin_orbit_eV_per_atom": -2.855, "band_gap_with_spin_orbit_eV": 3.97, "least_direct_gap_with_spin_orbit_eV": 4.03, "dimensions_of_bonding": 3, "is_polar": true, "nearest_neighbours_Å": {"H–F": 1.07, "Ti–F": 1.79, "Tl–F": 2.79}, "neighbours": {"Tl": "12 F at 2.79 to 3.37 Å", "Ti": "6 F at 1.79 to 2.12 Å [TiF₆ octahedron, uneven bonds, angles 81 to 102°]", "H": "2 F at 1.07 and 1.22 Å (179° apart)", "F1": "1 H at 1.22 Å, 1 Ti at 2.01 Å and 1 Tl at 3.04 Å (Ti–F–Tl 95°)", "F2 and F6": "1 Ti at 1.79 to 1.80 Å and 2 Tl (1 at 2.79 to 2.84 and 1 at 3.28 to 3.29 Å)", "F3": "1 H at 1.07 Å, 1 Ti at 2.12 Å and 1 Tl at 3.03 Å (Ti–F–Tl 96°)", "F4 and F5": "1 Ti at 1.83 Å and 2 Tl at 2.86 to 2.99 Å"}, "shortest_distances_of_other_pairs_Å": {"Tl–Ti": 3.79}, "lowest_mixture_of_other_formulas": [{"formula": "TlTiF5", "space_group": "I2_12_12_1", "share_of_atoms": 0.778, "formation_energy_eV_per_atom": -3.244, "structure_is_from": "our own calculations"}, {"formula": "HF", "space_group": "Cmc2_1", "share_of_atoms": 0.222, "formation_energy_eV_per_atom": -1.647, "structure_is_from": "our own calculations"}], "energy_above_that_mixture_meV_per_atom": 11}, "structure": {"cell": {"a": 4.78, "b": 5.391, "c": 5.338, "alpha": 101.14, "beta": 95.48, "gamma": 97.44}, "sites": [["Tl", "1a", 0, 0, 0], ["Ti", "1a", 0.505, 0.4465, 0.5616], ["H", "1a", 0.0216, 0.6075, 0.3713], ["F", "1a", -0.186, 0.6832, 0.46], ["F", "1a", 0.212, 0.2247, 0.6148], ["F", "1a", 0.2043, 0.5432, 0.2932], ["F", "1a", 0.5753, 0.2224, 0.2785], ["F", "1a", 0.4205, 0.7382, 0.7602], ["F", "1a", 0.7511, 0.3871, 0.8086]], "relaxed_in": "r²SCAN", "before_relaxation": {"source": "a calculated one from the Alexandria database", "space_group": "P1", "cell": {"a": 4.944, "b": 5.741, "c": 5.746, "alpha": 91.73, "beta": 92, "gamma": 114.26}, "sites": [["Tl", "1a", 0, 0, 0], ["Ti", "1a", 0.6474, 0.4055, 0.4892], ["H", "1a", 0.2272, 0.5755, 0.2869], ["F", "1a", 0.0304, 0.636, 0.3406], ["F", "1a", 0.293, 0.1859, 0.5886], ["F", "1a", 0.3987, 0.5122, 0.2291], ["F", "1a", 0.6358, 0.1756, 0.2489], ["F", "1a", 0.6522, 0.699, 0.6316], ["F", "1a", 0.8621, 0.3445, 0.7207]]}}, "notes_on_the_results": {"notes": ["DFT reaches this structure both by itself and after a learned potential has taken the relaxation's first steps. No distortion of lower symmetry was looked for, except any that an order of spins or orbitals brings, so the crystal may be unstable against one.", "The crystal's relaxation moved far from the starting structure.", "Through its 12 F, Tl shares faces with 2 Ti, edges with 6 Tl, and corners with 6 Ti. Through its 6 F, Ti shares faces with 2 Tl, and corners with 6 Tl.", "The formation energy is relative to hcp Tl, ω-Ti (lower in r²SCAN than its usual form), H₂ molecules and F₂ molecules.", "No moments survive from a start with parallel spins.", "The band gap is indirect, from the zone-boundary point k = (0.5, −0.5, 0.5) to the zone-boundary point k = (0, 0.5, 0). The least direct gap lies at the zone-boundary point k = (0.5, −0.5, 0.5). Here k is in the reciprocal axes of the conventional cell."]}, "run_times": {"relaxation_and_ground_state": ["The learned potential PET-MAD, first guess at the structure, which DFT may not use (9 atoms): 14 s on 4 vCPUs (AMD EPYC).", "Our DFT code, r²SCAN single point, 3 runs (9 atoms): from 10 s (48 k-points) to 21 s (75 k-points, spin-polarised) on 4 vCPUs (Intel Xeon), summing to 50 s.", "Our DFT code, r²SCAN relaxation, 2 runs (9 atoms): 11 s (75 k-points, 11 steps) and 15 s (315 k-points, 2 steps) on 16 vCPUs.", "Our DFT code, r²SCAN relaxation, 2 runs (9 atoms, 48 k-points): 10 s (2 steps) and 38 s (12 steps) on 4 vCPUs (Intel Xeon).", "Our DFT code, r²SCAN single point with band energies (9 atoms, 75 k-points, bands at 246 k-points): 11 s on 16 vCPUs (Intel Xeon).", "Our DFT code, r²SCAN single point with band energies (9 atoms, 75 k-points, bands at 43 k-points): 16 s on 4 vCPUs (Intel Xeon).", "Our DFT code, r²SCAN+SOC single point with band energies (9 atoms, 48 k-points, bands at 12 k-points): 6 s on 16 vCPUs (Intel Xeon).", "Together these used 20 vCPU-minutes."]}}